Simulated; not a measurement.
{"formula": "NaNpH2Cl8", "space_group": "P-1", "property": "effective masses", "method": {"name": "r²SCAN+rVV10 without spin–orbit coupling or phonons, as the bare bands' conductivity masses, averaged over each edge's carriers at 300 K", "program": "The DFT code and BoltzTraP2 26.3.1"}, "notes": ["A carrier's mass is the harmonic mean over directions.", "The distance to the next band is the least at one k-point, among the states within 0.1 eV of the edge.", "A density-of-states mass is that of one band with both spins which would hold as many carriers.", "The moments are held in their order, which a real crystal may have lost at 300 K. Another order, even of nearly the same energy, can halve or double a heavy mass.", "Values are capped at 50 mₑ. A heavier mass is only rough, and the interpolation's noise can make it far too light.", "In reality an actinide's 5f bands are much changed by spin–orbit coupling and by correlation, which are left out, so the figures for any edge that is made of them are only a rough guide.", "Coordinates of k are in the reciprocal axes of the conventional cell.", "The remaining notes are on the crystal's structure and ground state.", "The crystal's structure is within 0.1 Å of space group C2/m.", "A partly filled 5f shell has several states in r²SCAN, and a calculation can end in one that is up to 0.1 eV per atom above the lowest, with another gap and another ranking of the magnetic orders.", "The ground state's moments on neptunium are the spins alone, without the orbital moments that spin–orbit coupling brings. The real moments on neptunium, and their order, may be quite different, or they may vanish.", "r²SCAN puts the filled 5f levels of neptunium too high and the empty ones too low, so the real gap may be much wider than r²SCAN's, as it was by 1.5 to 2 eV in our tests of three dioxides.", "With spin–orbit coupling a gap in r²SCAN+rVV10 is usually too narrow, so it needn't be nearer the real one than the gap without.", "r²SCAN+rVV10 can choose the wrong magnetic order, or give one to a crystal that really has none."], "caution": "Some of these results are doubtful; see the notes after them.", "structure": {"cell": {"a": 6.292, "b": 6.329, "c": 7.856, "alpha": 89.39, "beta": 89.36, "gamma": 73.65}, "sites": [["Na", "1a", 0, 0, 0], ["Np", "1b", 0, 0, 0.5], ["H", "2i", 0.2852, 0.2834, 0.1767], ["Cl", "2i", 0.2345, 0.7631, 0.2709], ["Cl", "2i", 0.2346, 0.7627, 0.729], ["Cl", "2i", 0.2462, 0.2474, 0.4913], ["Cl", "2i", 0.28, 0.2775, 0.0121]], "relaxed_in": "r²SCAN+rVV10", "starting_structure": "a calculated one from the Alexandria database"}, "values": {"electron_mass_mₑ": 20, "electron_masses_by_direction_mₑ": {"at 8° from the normal to the ab plane": 14, "at 10° from the normal to the bc plane": 19, "at 8° from b": 33}, "electron_density_of_states_mass_mₑ": 7.0, "effective_density_of_conduction_states_at_300_K_per_cm3": 4.7e+20, "conduction_bottom_at": "zone-boundary point k = (0, 0, 0.5)", "distance_to_the_next_conduction_band_of_its_spin_eV": 0.02, "distance_to_the_conduction_bottom_of_the_other_spin_eV": 0.7, "hole_mass_mₑ": 12, "hole_masses_by_direction_mₑ": {"along b": 4.8, "normal to the ab plane": 38, "normal to the bc plane": "over 50"}, "hole_density_of_states_mass_mₑ": 6.9, "effective_density_of_valence_states_at_300_K_per_cm3": 4.5e+20, "valence_top_at": "zone-boundary point k = (0, 0.5, 0)", "distance_to_the_next_valence_band_of_its_spin_eV": 0.29, "distance_to_the_valence_top_of_the_other_spin_eV": 0.86}, "ground_state": {"method": "r²SCAN+rVV10", "program": "dft", "energy_above_hull_meV_per_atom": 15, "magnetic_order": "ferromagnetic", "kind_of_order_is_decided_in_this_method": false}, "notes_on_the_results": {"notes": ["Holes, whose edge lies at the zone-boundary point k = (0, 0.5, 0): 4.76 mₑ along b, 37.8 normal to the ab plane and 80 normal to the bc plane, with a harmonic mean of 12.0. Their density-of-states mass, that of one band with both spins which would hold as many carriers as all their valleys do, is 6.87 mₑ. At the edge's own wavevector, the next band of its spin lies 0.40 eV lower. Among the states within 0.1 eV of the edge, that vertical distance falls to about 0.29 eV. The other spin's edge lies about 0.86 eV lower.", "HSE06 puts the conduction bottom at zone-boundary point k = (0.5, 0.5, 0), so the electrons' masses may differ from these.", "HSE06 puts the valence top at zone-boundary point k = (0, 0.5, 0.5), so the holes' masses may differ from these.", "The gap of these bands, 1.03 eV, is well under HSE06's, 2.61, so their edges may be other states than the real ones, or have other shapes.", "The remaining notes are on the crystal's structure and ground state.", "The crystal's relaxation moved far from the starting structure.", "The magnetic order is undecided, since the lowest states are too close to rank with confidence.", "The gap depends on the order: in r²SCAN+rVV10 and on the same k-points, another state, with opposed spins and no net moment, has a gap that is 0.07 eV wider."], "on_the_method": {"known_error": "We have no test on magnets or on bands as narrow as its electrons' and holes', whose masses depend strongly on the functional, and whose real carriers often hop as small polarons."}}, "run_times": {"this_property": ["r²SCAN+rVV10 single point with band energies, 4 runs (12 atoms, 144 k-points, spin-polarised): from 1.7 min (bands at 100 k-points) to 3.2 min (bands at 320 k-points) on 16 vCPUs (Intel Xeon), summing to 9.7 min.", "BoltzTraP2, band interpolation and Boltzmann transport (12 atoms, 6 bands, 368 irreducible k-points): 4 s on 4 vCPUs (AMD EPYC).", "Together these used 2.6 vCPU-hours."]}}